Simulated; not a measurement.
{"formula": "Ca3La3Sn4", "space_group": "Amm2", "property": "magnetic moments under pressure", "method": {"name": "r²SCAN, from cells of slightly less and more volume with the shape and atoms relaxed, at 0 K", "program": "dft", "known_error": "In our tests of r²SCAN on three strongly magnetic metals, the net moment's fall with pressure was within 12% of the measured one in two of them, but three times too small in YFe₂, and in 29 crystals whose d ln m/d ln V was 1 or more, another meta-GGA found no magnetic order in half, and typically differed by a factor of two in the rest."}, "notes": ["The values leave out spin–orbit coupling."], "caution": "Some of these results are doubtful; see the notes after them.", "structure": {"cell": {"a": 4.762, "b": 11.691, "c": 11.681}, "sites": [["Ca", "2a", 0, 0, 0], ["Ca", "4e", 0.5, 0.249, 0.0766], ["La", "2a", 0, 0, 0.6566], ["La", "4d", 0, 0.174, 0.3268], ["Sn", "2b", 0.5, 0, 0.203], ["Sn", "2b", 0.5, 0, 0.4514], ["Sn", "4e", 0.5, 0.1247, 0.8266]], "relaxed_in": "r²SCAN", "starting_structure": "a calculated one from the Alexandria database"}, "values": {"log_moment_slope_with_log_volume": 2.24, "hydrostatic_bulk_modulus_GPa": 46.9}, "ground_state": {"method": "r²SCAN", "program": "dft", "energy_above_hull_meV_per_atom": 32, "magnetic_order": "ferromagnetic", "kind_of_order_is_decided_in_this_method": false}, "notes_on_the_results": {"notes": ["With 2% less and more volume (steps of 0.02 in ln V), and the shape and atoms relaxed, in the same magnetic order, the pressure changes by +0.98 and −0.90 GPa, which is a bulk modulus of 46.9 GPa. Each 1% of volume changes a by 0.35%, b by 0.29% and c by 0.36%.", "The integral of the spin density's size, which is 0.09 μB per atom, changes by −4.01% when squeezed and by +4.97% when stretched, so d ln m/d ln V is 2.24. The net moment changes by −0.031 and +0.040 μB per formula unit.", "Its elastic constants didn't settle whether the structure is mechanically stable, and these results are for it with its symmetry kept.", "The remaining notes are on the crystal's structure and ground state.", "The magnetic order is undecided, since no order with opposed spins was tried. DFT often gives a metal weak moments that the real one lacks, so this one's may not be real."]}, "run_times": {"this_property": ["r²SCAN relaxation in a fixed cell, 8 runs (10 atoms, 252 k-points, spin-polarised): from 92 s (3 steps) to 2.8 min (5 steps) on 16 vCPUs (AMD EPYC), summing to 17 min."]}}